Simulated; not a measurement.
{"material": "amorphous Hf₀.₆Si₀.₄O₂ on GaN", "family": "amorphous insulators on GaN and silicon carbide", "design": {"channel": "GaN", "host": "Hf", "guest": "Si", "share": 0.4, "nitrogen": 0}, "what": "one periodic stack of amorphous Hf₀.₆Si₀.₄O₂ and GaN(0001), with two interfaces", "formula": "Ga120Hf22H18N120O83Si15", "method": "Quenched from the melt with the learned potential PET-MAD, and partly relaxed in r²SCAN with the channel's inner planes held. The barriers use this stack's line-up, HSE06 edges for the channel, and dielectric-dependent PBE0 edges for the vibrating glass. The channel is two mirrored halves, whose backs are capped with hydrogen and face each other across a gap.", "check_against_measurements": {"summary": "Barriers for holes were compared with 18 photoemission values from three groups, mostly of simple oxides on GaN. A change of insulator within one group's values was 0.63 eV off, against 1.03 eV for predicting no change, but among the metal oxides alone it was hardly better than predicting no change. Barriers for electrons failed the same check (1.6 eV off, no better than no change), and oxynitrides, the interface's own dipole and the other properties are unchecked.", "properties": {"barrier for holes": {"bar": "missed, with an error in a change of 0.63 eV, where 0.5 was allowed and predicting no change gives 1.03", "least_change_taken_as_resolved": "0.65 eV"}}, "failed": {"barrier for electrons": "an error in a change of 1.63 eV, against a bar of 0.50 and 1.60 for predicting no change"}}, "known_limit": "Against 12 measured cases on GaN and SiC, ten of this method's conduction edges were within about 0.8 eV, as often high as low. MgO's was about 3 eV too low, and that of an oxide of Al and Ti 1.5 eV too high. So a change in the barrier for electrons between insulators was no better than predicting none.", "caveats": ["By our own rule, a cell is partly crystallised if its cations' strongest Bragg peak is over half a perfect crystal's. Glassy ones have 0.15 to 0.4 of it, and some lie between.", "The hybrid's gaps of these glasses can miss those of real films by about 2 eV either way. Silica's is 9.9 eV against a measured 8.9 (Afanas'ev and Stesmans, 2000), and MgO's barriers on GaN are 2.3 eV for holes and 0.1 for electrons, against a measured 1.2 and 2.8 (Supardan and colleagues, 2019)."], "against_photoemission": "This very pair wasn't compared. In the check's HfO₂ on GaN, the barrier for holes is 0.31 eV above the median of 2 series of measurements (whose values span 1.3 eV). This design may miss by another amount.", "quench_ps": 13.8, "partly_crystallised": false, "strongest_bragg_peak_of_the_cations": 0.188, "barriers_ev": {"electrons": 2.948, "holes": 1.275}, "r2scan_gap_at_one_k_point_ev": 2.25, "largest_force_left_ev_angstrom": 0.08, "structure_from_learned_potential": {"lattice_angstrom": [[9.567, 5.524, 0.0], [-9.567, 5.524, 0.0], [0.0, 0.0, 45.928]], "sites_fractional": [["Ga", 0.997, 0.4968, 0.6107], ["Ga", 0.1669, 0.8312, 0.6102], ["Ga", 0.0157, 0.0112, 0.6125], ["Ga", 0.1655, 0.3413, 0.6101], ["Ga", 0.3337, 0.6685, 0.609], ["Ga", 0.3406, 0.1691, 0.6101], ["Ga", 0.5041, 0.5075, 0.6093], ["Ga", 0.6765, 0.8364, 0.611], ["Ga", 0.5027, 0.0009, 0.6093], ["Ga", 0.6718, 0.3336, 0.6125], ["Ga", 0.8321, 0.6638, 0.6097], ["Ga", 0.8388, 0.1674, 0.6113], ["N", 0.1649, 0.664, 0.5962], ["N", 0.3355, 0.0014, 0.5964], ["N", 0.1774, 0.1771, 0.5974], ["N", 0.3362, 0.5036, 0.5962], ["N", 0.5068, 0.8359, 0.5976], ["N", 0.5046, 0.3382, 0.5982], ["N", 0.6689, 0.6705, 0.5951], ["N", 0.8434, 0.0022, 0.5978], ["N", 0.6708, 0.1654, 0.5972], ["N", 0.8313, 0.4982, 0.596], ["N", 0.0021, 0.8368, 0.5986], ["N", 0.9983, 0.3318, 0.5952], ["Ga", 0.1656, 0.6655, 0.5541], ["Ga", 0.3335, 0.0001, 0.5539], ["Ga", 0.1679, 0.1682, 0.5545], ["Ga", 0.3335, 0.5, 0.5539], ["Ga", 0.5016, 0.8337, 0.5543], ["Ga", 0.5013, 0.3343, 0.5547], ["Ga", 0.6671, 0.6675, 0.5536], ["Ga", 0.835, 0.0007, 0.5549], ["Ga", 0.6681, 0.1671, 0.5545], ["Ga", 0.8328, 0.4992, 0.5542], ["Ga", 0.9999, 0.834, 0.5549], ["Ga", 0.9994, 0.3331, 0.5538], ["N", 0.0, 0.5, 0.5404], ["N", 0.1667, 0.8333, 0.5404], ["N", 0.0, 0.0, 0.5404], ["N", 0.1667, 0.3333, 0.5404], ["N", 0.3333, 0.6667, 0.5404], ["N", 0.3333, 0.1667, 0.5404], ["N", 0.5, 0.5, 0.5404], ["N", 0.6667, 0.8333, 0.5404], ["N", 0.5, 0.0, 0.5404], ["N", 0.6667, 0.3333, 0.5404], ["N", 0.8333, 0.6667, 0.5404], ["N", 0.8333, 0.1667, 0.5404], ["Ga", 0.0, 0.5, 0.4978], ["Ga", 0.1667, 0.8333, 0.4978], ["Ga", 0.0, 0.0, 0.4978], ["Ga", 0.1667, 0.3333, 0.4978], ["Ga", 0.3333, 0.6667, 0.4978], ["Ga", 0.3333, 0.1667, 0.4978], ["Ga", 0.5, 0.5, 0.4978], ["Ga", 0.6667, 0.8333, 0.4978], ["Ga", 0.5, 0.0, 0.4978], ["Ga", 0.6667, 0.3333, 0.4978], ["Ga", 0.8333, 0.6667, 0.4978], ["Ga", 0.8333, 0.1667, 0.4978], ["N", 0.1667, 0.6667, 0.4839], ["N", 0.3333, 1.0, 0.4839], ["N", 0.1667, 0.1667, 0.4839], ["N", 0.3333, 0.5, 0.4839], ["N", 0.5, 0.8333, 0.4839], ["N", 0.5, 0.3333, 0.4839], ["N", 0.6667, 0.6667, 0.4839], ["N", 0.8333, 1.0, 0.4839], ["N", 0.6667, 0.1667, 0.4839], ["N", 0.8333, 0.5, 0.4839], ["N", 0.0, 0.8333, 0.4839], ["N", 1.0, 0.3333, 0.4839], ["Ga", 0.1667, 0.6667, 0.4413], ["Ga", 0.3333, 1.0, 0.4413], ["Ga", 0.1667, 0.1667, 0.4413], ["Ga", 0.3333, 0.5, 0.4413], ["Ga", 0.5, 0.8333, 0.4413], ["Ga", 0.5, 0.3333, 0.4413], ["Ga", 0.6667, 0.6667, 0.4413], ["Ga", 0.8333, 1.0, 0.4413], ["Ga", 0.6667, 0.1667, 0.4413], ["Ga", 0.8333, 0.5, 0.4413], ["Ga", 0.0, 0.8333, 0.4413], ["Ga", 1.0, 0.3333, 0.4413], ["N", 0.0, 0.5, 0.4273], ["N", 0.1667, 0.8333, 0.4273], ["N", 0.0, 0.0, 0.4273], ["N", 0.1667, 0.3333, 0.4273], ["N", 0.3333, 0.6667, 0.4273], ["N", 0.3333, 0.1667, 0.4273], ["N", 0.5, 0.5, 0.4273], ["N", 0.6667, 0.8333, 0.4273], ["N", 0.5, 0.0, 0.4273], ["N", 0.6667, 0.3333, 0.4273], ["N", 0.8333, 0.6667, 0.4273], ["N", 0.8333, 0.1667, 0.4273], ["Ga", 0.0, 0.5, 0.3847], ["Ga", 0.1667, 0.8333, 0.3847], ["Ga", 0.0, 0.0, 0.3847], ["Ga", 0.1667, 0.3333, 0.3847], ["Ga", 0.3333, 0.6667, 0.3847], ["Ga", 0.3333, 0.1667, 0.3847], ["Ga", 0.5, 0.5, 0.3847], ["Ga", 0.6667, 0.8333, 0.3847], ["Ga", 0.5, 0.0, 0.3847], ["Ga", 0.6667, 0.3333, 0.3847], ["Ga", 0.8333, 0.6667, 0.3847], ["Ga", 0.8333, 0.1667, 0.3847], ["N", 0.1667, 0.6667, 0.3708], ["N", 0.3333, 1.0, 0.3708], ["N", 0.1667, 0.1667, 0.3708], ["N", 0.3333, 0.5, 0.3708], ["N", 0.5, 0.8333, 0.3708], ["N", 0.5, 0.3333, 0.3708], ["N", 0.6667, 0.6667, 0.3708], ["N", 0.8333, 1.0, 0.3708], ["N", 0.6667, 0.1667, 0.3708], ["N", 0.8333, 0.5, 0.3708], ["N", 0.0, 0.8333, 0.3708], ["N", 1.0, 0.3333, 0.3708], ["H", 0.3333, 1.0, 0.3486], ["H", 0.1667, 0.1667, 0.3486], ["H", 0.3333, 0.5, 0.3486], ["H", 0.5, 0.8333, 0.3486], ["H", 0.6667, 0.6667, 0.3486], ["H", 0.6667, 0.1667, 0.3486], ["H", 0.8333, 0.5, 0.3486], ["H", 0.0, 0.8333, 0.3486], ["H", 1.0, 0.3333, 0.3486], ["Ga", 0.9977, 0.4932, 0.0009], ["Ga", 0.1651, 0.8311, 0.0018], ["Ga", 0.0032, 0.0023, 0.0015], ["Ga", 0.1643, 0.3318, 0.0019], ["Ga", 0.3331, 0.6648, 0.9998], ["Ga", 0.3339, 0.1669, 0.0035], ["Ga", 0.5031, 0.4995, 0.997], ["Ga", 0.6653, 0.8294, 0.9991], ["Ga", 0.4951, 0.9965, 0.0001], ["Ga", 0.6676, 0.3309, 0.0014], ["Ga", 0.8326, 0.663, 0.0012], ["Ga", 0.8268, 0.1592, 0.9974], ["N", 0.1662, 0.6625, 0.0142], ["N", 0.332, 0.9981, 0.0152], ["N", 0.1661, 0.1673, 0.0164], ["N", 0.3361, 0.4988, 0.0129], ["N", 0.4993, 0.8315, 0.0133], ["N", 0.5034, 0.3367, 0.014], ["N", 0.6656, 0.6643, 0.0136], ["N", 0.8312, 0.9965, 0.0129], ["N", 0.6641, 0.1619, 0.0137], ["N", 0.8338, 0.4969, 0.0148], ["N", 0.9976, 0.8324, 0.0143], ["N", 0.9929, 0.3227, 0.0142], ["Ga", 0.1669, 0.6657, 0.0566], ["Ga", 0.3336, 0.9997, 0.0572], ["Ga", 0.1663, 0.1667, 0.0577], ["Ga", 0.3346, 0.5, 0.056], ["Ga", 0.5001, 0.8332, 0.0562], ["Ga", 0.5011, 0.3351, 0.0565], ["Ga", 0.666, 0.6662, 0.0561], ["Ga", 0.8328, 0.9999, 0.0559], ["Ga", 0.667, 0.166, 0.0563], ["Ga", 0.8337, 0.4997, 0.0569], ["Ga", 0.9996, 0.8334, 0.0568], ["Ga", 0.9984, 0.331, 0.0565], ["N", 0.0, 0.5, 0.0705], ["N", 0.1667, 0.8333, 0.0705], ["N", 0.0, 0.0, 0.0705], ["N", 0.1667, 0.3333, 0.0705], ["N", 0.3333, 0.6667, 0.0705], ["N", 0.3333, 0.1667, 0.0705], ["N", 0.5, 0.5, 0.0705], ["N", 0.6667, 0.8333, 0.0705], ["N", 0.5, 0.0, 0.0705], ["N", 0.6667, 0.3333, 0.0705], ["N", 0.8333, 0.6667, 0.0705], ["N", 0.8333, 0.1667, 0.0705], ["Ga", 0.0, 0.5, 0.1131], ["Ga", 0.1667, 0.8333, 0.1131], ["Ga", 0.0, 0.0, 0.1131], ["Ga", 0.1667, 0.3333, 0.1131], ["Ga", 0.3333, 0.6667, 0.1131], ["Ga", 0.3333, 0.1667, 0.1131], ["Ga", 0.5, 0.5, 0.1131], ["Ga", 0.6667, 0.8333, 0.1131], ["Ga", 0.5, 0.0, 0.1131], ["Ga", 0.6667, 0.3333, 0.1131], ["Ga", 0.8333, 0.6667, 0.1131], ["Ga", 0.8333, 0.1667, 0.1131], ["N", 0.1667, 0.6667, 0.127], ["N", 0.3333, 1.0, 0.127], ["N", 0.1667, 0.1667, 0.127], ["N", 0.3333, 0.5, 0.127], ["N", 0.5, 0.8333, 0.127], ["N", 0.5, 0.3333, 0.127], ["N", 0.6667, 0.6667, 0.127], ["N", 0.8333, 1.0, 0.127], ["N", 0.6667, 0.1667, 0.127], ["N", 0.8333, 0.5, 0.127], ["N", 0.0, 0.8333, 0.127], ["N", 1.0, 0.3333, 0.127], ["Ga", 0.1667, 0.6667, 0.1696], ["Ga", 0.3333, 1.0, 0.1696], ["Ga", 0.1667, 0.1667, 0.1696], ["Ga", 0.3333, 0.5, 0.1696], ["Ga", 0.5, 0.8333, 0.1696], ["Ga", 0.5, 0.3333, 0.1696], ["Ga", 0.6667, 0.6667, 0.1696], ["Ga", 0.8333, 1.0, 0.1696], ["Ga", 0.6667, 0.1667, 0.1696], ["Ga", 0.8333, 0.5, 0.1696], ["Ga", 0.0, 0.8333, 0.1696], ["Ga", 1.0, 0.3333, 0.1696], ["N", 0.0, 0.5, 0.1836], ["N", 0.1667, 0.8333, 0.1836], ["N", 0.0, 0.0, 0.1836], ["N", 0.1667, 0.3333, 0.1836], ["N", 0.3333, 0.6667, 0.1836], ["N", 0.3333, 0.1667, 0.1836], ["N", 0.5, 0.5, 0.1836], ["N", 0.6667, 0.8333, 0.1836], ["N", 0.5, 0.0, 0.1836], ["N", 0.6667, 0.3333, 0.1836], ["N", 0.8333, 0.6667, 0.1836], ["N", 0.8333, 0.1667, 0.1836], ["Ga", 0.0, 0.5, 0.2262], ["Ga", 0.1667, 0.8333, 0.2262], ["Ga", 0.0, 0.0, 0.2262], ["Ga", 0.1667, 0.3333, 0.2262], ["Ga", 0.3333, 0.6667, 0.2262], ["Ga", 0.3333, 0.1667, 0.2262], ["Ga", 0.5, 0.5, 0.2262], ["Ga", 0.6667, 0.8333, 0.2262], ["Ga", 0.5, 0.0, 0.2262], ["Ga", 0.6667, 0.3333, 0.2262], ["Ga", 0.8333, 0.6667, 0.2262], ["Ga", 0.8333, 0.1667, 0.2262], ["N", 0.1667, 0.6667, 0.2401], ["N", 0.3333, 1.0, 0.2401], ["N", 0.1667, 0.1667, 0.2401], ["N", 0.3333, 0.5, 0.2401], ["N", 0.5, 0.8333, 0.2401], ["N", 0.5, 0.3333, 0.2401], ["N", 0.6667, 0.6667, 0.2401], ["N", 0.8333, 1.0, 0.2401], ["N", 0.6667, 0.1667, 0.2401], ["N", 0.8333, 0.5, 0.2401], ["N", 0.0, 0.8333, 0.2401], ["N", 1.0, 0.3333, 0.2401], ["H", 0.3333, 1.0, 0.2623], ["H", 0.1667, 0.1667, 0.2623], ["H", 0.3333, 0.5, 0.2623], ["H", 0.5, 0.8333, 0.2623], ["H", 0.6667, 0.6667, 0.2623], ["H", 0.6667, 0.1667, 0.2623], ["H", 0.8333, 0.5, 0.2623], ["H", 0.0, 0.8333, 0.2623], ["H", 1.0, 0.3333, 0.2623], ["O", 0.3992, 0.7663, 0.9067], ["Si", 0.219, 0.1504, 0.6732], ["Si", 0.9944, 0.7725, 0.8086], ["Si", 0.0027, 0.4715, 0.8687], ["Si", 0.8155, 0.7109, 0.7139], ["O", 0.5197, 0.1306, 0.7007], ["O", 0.0036, 0.4972, 0.7458], ["O", 0.6101, 0.9172, 0.8374], ["O", 0.6594, 0.8215, 0.9585], ["O", 0.9831, 0.1408, 0.9126], ["O", 0.1567, 0.4001, 0.6472], ["Hf", 0.9674, 0.3375, 0.6756], ["O", 0.4748, 0.9971, 0.9596], ["O", 0.1581, 0.0205, 0.8574], ["Si", 0.8578, 0.4586, 0.7297], ["Hf", 0.5375, 0.9221, 0.8785], ["Hf", 0.3398, 0.3471, 0.8901], ["O", 0.8302, 0.33, 0.7074], ["O", 0.1857, 0.8232, 0.6493], ["Si", 0.2109, 0.7263, 0.8395], ["O", 0.1454, 0.4877, 0.6991], ["O", 0.8389, 0.3571, 0.8701], ["O", 0.713, 0.8266, 0.6515], ["O", 0.2251, 0.1836, 0.9173], ["O", 0.0174, 0.8722, 0.7807], ["Hf", 0.8752, 0.0104, 0.6814], ["O", 0.8725, 0.6, 0.715], ["O", 0.8471, 0.5757, 0.9084], ["O", 0.7933, 0.9007, 0.7915], ["O", 0.4302, 0.6591, 0.7039], ["O", 0.3255, 0.4898, 0.9149], ["Si", 0.3605, 0.2712, 0.7889], ["O", 0.4247, 0.24, 0.8683], ["Hf", 0.6842, 0.1046, 0.8141], ["O", 0.0768, 0.6342, 0.8615], ["O", 0.3135, 0.8129, 0.6977], ["O", 0.773, 0.6203, 0.647], ["O", 0.4669, 0.0248, 0.9059], ["O", 0.0191, 0.195, 0.6974], ["O", 0.7972, 0.7541, 0.7467], ["Hf", 0.0683, 0.013, 0.8942], ["O", 0.8349, 0.6374, 0.9615], ["Si", 0.6698, 0.6639, 0.6622], ["Hf", 0.3072, 0.8628, 0.9297], ["Hf", 0.6394, 0.307, 0.8636], ["O", 0.0418, 0.3925, 0.8431], ["O", 0.1595, 0.3705, 0.7466], ["O", 0.6436, 0.8351, 0.9037], ["O", 0.2696, 0.6523, 0.7451], ["Si", 0.1811, 0.1847, 0.9519], ["O", 0.1726, 0.3252, 0.9606], ["O", 0.6592, 0.483, 0.8454], ["O", 0.9015, 0.8531, 0.6952], ["Si", 0.5884, 0.5631, 0.8615], ["O", 0.0767, 0.07, 0.6519], ["O", 0.2682, 0.6288, 0.8266], ["O", 0.1885, 0.0781, 0.704], ["Hf", 0.3219, 0.5088, 0.675], ["O", 0.166, 0.2819, 0.8668], ["O", 0.7075, 0.3001, 0.8181], ["O", 0.9677, 0.0366, 0.7489], ["O", 0.8931, 0.6109, 0.7996], ["Hf", 0.6822, 0.4822, 0.9336], ["O", 0.5387, 0.5274, 0.9558], ["Hf", 0.3357, 0.0543, 0.8449], ["Si", 0.8923, 0.8927, 0.7668], ["O", 0.7761, 0.1167, 0.957], ["O", 0.3397, 0.6955, 0.6497], ["O", 0.8585, 0.1527, 0.651], ["O", 0.2545, 0.3188, 0.8036], ["O", 0.3039, 0.2156, 0.757], ["O", 0.6656, 0.3225, 0.9608], ["O", 0.4183, 0.4866, 0.8539], ["Si", 0.4949, 0.1377, 0.667], ["O", 0.5075, 0.561, 0.6493], ["O", 0.365, 0.1461, 0.8075], ["O", 0.7302, 0.0946, 0.8993], ["O", 0.3161, 0.1849, 0.965], ["O", 0.347, 0.1392, 0.6543], ["O", 0.6179, 0.2605, 0.6493], ["Hf", 0.6299, 0.1518, 0.9339], ["O", 0.007, 0.461, 0.9626], ["O", 0.2977, 0.3185, 0.68], ["O", 0.1591, 0.8289, 0.9625], ["O", 0.6287, 0.3058, 0.9082], ["Hf", 0.7947, 0.8955, 0.8346], ["O", 0.5551, 0.1045, 0.8506], ["Si", 0.3161, 0.8207, 0.6633], ["O", 0.9422, 0.4548, 0.6479], ["Hf", 0.6394, 0.0888, 0.7292], ["O", 0.7372, 0.0201, 0.7056], ["O", 0.5684, 0.524, 0.8974], ["O", 0.6643, 0.634, 0.6967], ["Hf", 0.7096, 0.4458, 0.7934], ["O", 0.4982, 0.8952, 0.7379], ["Hf", 0.2364, 0.4331, 0.8325], ["Si", 0.3853, 0.7568, 0.7219], ["O", 0.0306, 0.0486, 0.9617], ["O", 0.6817, 0.1136, 0.7718], ["O", 0.0481, 0.4139, 0.8973], ["Hf", 0.9384, 0.2033, 0.8736], ["O", 0.8567, 0.1312, 0.8317], ["O", 0.153, 0.802, 0.8173], ["O", 0.733, 0.3965, 0.7534], ["O", 0.3388, 0.66, 0.9586], ["Hf", 0.9924, 0.734, 0.9307], ["Hf", 0.4998, 0.6741, 0.9301], ["Hf", 0.8051, 0.9759, 0.9289], ["O", 0.6542, 0.7191, 0.853], ["Hf", 0.1414, 0.1871, 0.7335], ["O", 0.4601, 0.9795, 0.6519], ["Hf", 0.1534, 0.5017, 0.9349], ["Si", 0.1445, 0.4991, 0.7357], ["O", 0.3356, 0.8639, 0.8557], ["O", 0.5164, 0.4075, 0.7898], ["O", 0.1642, 0.9036, 0.9094], ["O", 0.909, 0.005, 0.8691], ["O", 0.136, 0.6646, 0.9218], ["O", 0.9196, 0.8113, 0.8336], ["O", 0.9092, 0.8616, 0.9189]]}, "structure_after_r2scan": {"lattice_angstrom": [[9.567, 5.524, 0.0], [-9.567, 5.524, 0.0], [0.0, 0.0, 45.928]], "sites_fractional": [["Ga", 0.9942, 0.4949, 0.611], ["Ga", 0.1642, 0.8299, 0.6102], ["Ga", 0.0126, 0.0097, 0.6124], ["Ga", 0.1629, 0.3402, 0.6103], ["Ga", 0.3313, 0.6675, 0.6092], ["Ga", 0.3381, 0.168, 0.6104], ["Ga", 0.5012, 0.5061, 0.6093], ["Ga", 0.6736, 0.8351, 0.611], ["Ga", 0.5003, 0.0002, 0.6097], ["Ga", 0.6701, 0.333, 0.613], ["Ga", 0.8292, 0.6623, 0.61], ["Ga", 0.836, 0.1657, 0.6114], ["N", 0.1625, 0.6627, 0.5963], ["N", 0.3334, 0.0005, 0.5965], ["N", 0.1753, 0.1758, 0.5974], ["N", 0.3338, 0.503, 0.5962], ["N", 0.5044, 0.8354, 0.5977], ["N", 0.5025, 0.3372, 0.5983], ["N", 0.6661, 0.6695, 0.5951], ["N", 0.8409, 0.0005, 0.5977], ["N", 0.6683, 0.1645, 0.5973], ["N", 0.8291, 0.4975, 0.5961], ["N", 0.9995, 0.8355, 0.5985], ["N", 0.9957, 0.3301, 0.5953], ["Ga", 0.1652, 0.6652, 0.5542], ["Ga", 0.3333, 0.0001, 0.554], ["Ga", 0.1678, 0.1683, 0.5546], ["Ga", 0.3332, 0.5001, 0.554], ["Ga", 0.5013, 0.8338, 0.5545], ["Ga", 0.5011, 0.3342, 0.5549], ["Ga", 0.6668, 0.6673, 0.5537], ["Ga", 0.8347, 0.0004, 0.5549], ["Ga", 0.6678, 0.1671, 0.5547], ["Ga", 0.8325, 0.4991, 0.5544], ["Ga", 0.9994, 0.8337, 0.555], ["Ga", 0.9991, 0.3329, 0.5539], ["N", 0.0, 0.5, 0.5404], ["N", 0.1667, 0.8333, 0.5404], ["N", 0.0, 0.0, 0.5404], ["N", 0.1667, 0.3333, 0.5404], ["N", 0.3333, 0.6667, 0.5404], ["N", 0.3333, 0.1667, 0.5404], ["N", 0.5, 0.5, 0.5404], ["N", 0.6667, 0.8333, 0.5404], ["N", 0.5, 0.0, 0.5404], ["N", 0.6667, 0.3333, 0.5404], ["N", 0.8333, 0.6667, 0.5404], ["N", 0.8333, 0.1667, 0.5404], ["Ga", 0.0, 0.5, 0.4978], ["Ga", 0.1667, 0.8333, 0.4978], ["Ga", 0.0, 0.0, 0.4978], ["Ga", 0.1667, 0.3333, 0.4978], ["Ga", 0.3333, 0.6667, 0.4978], ["Ga", 0.3333, 0.1667, 0.4978], ["Ga", 0.5, 0.5, 0.4978], ["Ga", 0.6667, 0.8333, 0.4978], ["Ga", 0.5, 0.0, 0.4978], ["Ga", 0.6667, 0.3333, 0.4978], ["Ga", 0.8333, 0.6667, 0.4978], ["Ga", 0.8333, 0.1667, 0.4978], ["N", 0.1667, 0.6667, 0.4839], ["N", 0.3333, 1.0, 0.4839], ["N", 0.1667, 0.1667, 0.4839], ["N", 0.3333, 0.5, 0.4839], ["N", 0.5, 0.8333, 0.4839], ["N", 0.5, 0.3333, 0.4839], ["N", 0.6667, 0.6667, 0.4839], ["N", 0.8333, 1.0, 0.4839], ["N", 0.6667, 0.1667, 0.4839], ["N", 0.8333, 0.5, 0.4839], ["N", 0.0, 0.8333, 0.4839], ["N", 1.0, 0.3333, 0.4839], ["Ga", 0.1667, 0.6667, 0.4413], ["Ga", 0.3333, 1.0, 0.4413], ["Ga", 0.1667, 0.1667, 0.4413], ["Ga", 0.3333, 0.5, 0.4413], ["Ga", 0.5, 0.8333, 0.4413], ["Ga", 0.5, 0.3333, 0.4413], ["Ga", 0.6667, 0.6667, 0.4413], ["Ga", 0.8333, 1.0, 0.4413], ["Ga", 0.6667, 0.1667, 0.4413], ["Ga", 0.8333, 0.5, 0.4413], ["Ga", 0.0, 0.8333, 0.4413], ["Ga", 1.0, 0.3333, 0.4413], ["N", 0.0, 0.5, 0.4273], ["N", 0.1667, 0.8333, 0.4273], ["N", 0.0, 0.0, 0.4273], ["N", 0.1667, 0.3333, 0.4273], ["N", 0.3333, 0.6667, 0.4273], ["N", 0.3333, 0.1667, 0.4273], ["N", 0.5, 0.5, 0.4273], ["N", 0.6667, 0.8333, 0.4273], ["N", 0.5, 0.0, 0.4273], ["N", 0.6667, 0.3333, 0.4273], ["N", 0.8333, 0.6667, 0.4273], ["N", 0.8333, 0.1667, 0.4273], ["Ga", 0.0, 0.5, 0.3847], ["Ga", 0.1667, 0.8333, 0.3847], ["Ga", 0.0, 0.0, 0.3847], ["Ga", 0.1667, 0.3333, 0.3847], ["Ga", 0.3333, 0.6667, 0.3847], ["Ga", 0.3333, 0.1667, 0.3847], ["Ga", 0.5, 0.5, 0.3847], ["Ga", 0.6667, 0.8333, 0.3847], ["Ga", 0.5, 0.0, 0.3847], ["Ga", 0.6667, 0.3333, 0.3847], ["Ga", 0.8333, 0.6667, 0.3847], ["Ga", 0.8333, 0.1667, 0.3847], ["N", 0.1667, 0.6667, 0.3708], ["N", 0.3333, 1.0, 0.3708], ["N", 0.1667, 0.1667, 0.3708], ["N", 0.3333, 0.5, 0.3708], ["N", 0.5, 0.8333, 0.3708], ["N", 0.5, 0.3333, 0.3708], ["N", 0.6667, 0.6667, 0.3708], ["N", 0.8333, 1.0, 0.3708], ["N", 0.6667, 0.1667, 0.3708], ["N", 0.8333, 0.5, 0.3708], ["N", 0.0, 0.8333, 0.3708], ["N", 1.0, 0.3333, 0.3708], ["H", 0.3333, 1.0, 0.3486], ["H", 0.1667, 0.1667, 0.3486], ["H", 0.3333, 0.5, 0.3486], ["H", 0.5, 0.8333, 0.3486], ["H", 0.6667, 0.6667, 0.3486], ["H", 0.6667, 0.1667, 0.3486], ["H", 0.8333, 0.5, 0.3486], ["H", 0.0, 0.8333, 0.3486], ["H", 1.0, 0.3333, 0.3486], ["Ga", 0.9986, 0.4954, 0.0006], ["Ga", 0.1655, 0.8332, 0.0016], ["Ga", 0.0037, 0.0047, 0.0012], ["Ga", 0.165, 0.334, 0.0017], ["Ga", 0.3335, 0.6669, 0.9998], ["Ga", 0.334, 0.1684, 0.0032], ["Ga", 0.5037, 0.5017, 0.9968], ["Ga", 0.6661, 0.8315, 0.9991], ["Ga", 0.4958, 0.9989, 0.9999], ["Ga", 0.668, 0.3329, 0.0012], ["Ga", 0.8333, 0.6649, 0.001], ["Ga", 0.8272, 0.1613, 0.9973], ["N", 0.1668, 0.6647, 0.0142], ["N", 0.3326, 0.0001, 0.0151], ["N", 0.1666, 0.1693, 0.0163], ["N", 0.3368, 0.501, 0.0129], ["N", 0.5, 0.8337, 0.0133], ["N", 0.5034, 0.3382, 0.0139], ["N", 0.6663, 0.6661, 0.0136], ["N", 0.832, 0.9987, 0.0129], ["N", 0.6647, 0.164, 0.0136], ["N", 0.8346, 0.4988, 0.0147], ["N", 0.9981, 0.8346, 0.0141], ["N", 0.9938, 0.3248, 0.014], ["Ga", 0.1669, 0.6661, 0.0565], ["Ga", 0.3337, 0.9999, 0.057], ["Ga", 0.1663, 0.167, 0.0576], ["Ga", 0.3348, 0.5003, 0.0559], ["Ga", 0.5001, 0.8335, 0.056], ["Ga", 0.5011, 0.3354, 0.0564], ["Ga", 0.6661, 0.6664, 0.056], ["Ga", 0.8329, 0.0003, 0.0558], ["Ga", 0.6669, 0.1662, 0.0562], ["Ga", 0.8338, 0.4999, 0.0568], ["Ga", 0.9995, 0.8336, 0.0566], ["Ga", 0.9984, 0.3313, 0.0563], ["N", 0.0, 0.5, 0.0705], ["N", 0.1667, 0.8333, 0.0705], ["N", 0.0, 0.0, 0.0705], ["N", 0.1667, 0.3333, 0.0705], ["N", 0.3333, 0.6667, 0.0705], ["N", 0.3333, 0.1667, 0.0705], ["N", 0.5, 0.5, 0.0705], ["N", 0.6667, 0.8333, 0.0705], ["N", 0.5, 0.0, 0.0705], ["N", 0.6667, 0.3333, 0.0705], ["N", 0.8333, 0.6667, 0.0705], ["N", 0.8333, 0.1667, 0.0705], ["Ga", 0.0, 0.5, 0.1131], ["Ga", 0.1667, 0.8333, 0.1131], ["Ga", 0.0, 0.0, 0.1131], ["Ga", 0.1667, 0.3333, 0.1131], ["Ga", 0.3333, 0.6667, 0.1131], ["Ga", 0.3333, 0.1667, 0.1131], ["Ga", 0.5, 0.5, 0.1131], ["Ga", 0.6667, 0.8333, 0.1131], ["Ga", 0.5, 0.0, 0.1131], ["Ga", 0.6667, 0.3333, 0.1131], ["Ga", 0.8333, 0.6667, 0.1131], ["Ga", 0.8333, 0.1667, 0.1131], ["N", 0.1667, 0.6667, 0.127], ["N", 0.3333, 1.0, 0.127], ["N", 0.1667, 0.1667, 0.127], ["N", 0.3333, 0.5, 0.127], ["N", 0.5, 0.8333, 0.127], ["N", 0.5, 0.3333, 0.127], ["N", 0.6667, 0.6667, 0.127], ["N", 0.8333, 1.0, 0.127], ["N", 0.6667, 0.1667, 0.127], ["N", 0.8333, 0.5, 0.127], ["N", 0.0, 0.8333, 0.127], ["N", 1.0, 0.3333, 0.127], ["Ga", 0.1667, 0.6667, 0.1696], ["Ga", 0.3333, 1.0, 0.1696], ["Ga", 0.1667, 0.1667, 0.1696], ["Ga", 0.3333, 0.5, 0.1696], ["Ga", 0.5, 0.8333, 0.1696], ["Ga", 0.5, 0.3333, 0.1696], ["Ga", 0.6667, 0.6667, 0.1696], ["Ga", 0.8333, 1.0, 0.1696], ["Ga", 0.6667, 0.1667, 0.1696], ["Ga", 0.8333, 0.5, 0.1696], ["Ga", 0.0, 0.8333, 0.1696], ["Ga", 1.0, 0.3333, 0.1696], ["N", 0.0, 0.5, 0.1836], ["N", 0.1667, 0.8333, 0.1836], ["N", 0.0, 0.0, 0.1836], ["N", 0.1667, 0.3333, 0.1836], ["N", 0.3333, 0.6667, 0.1836], ["N", 0.3333, 0.1667, 0.1836], ["N", 0.5, 0.5, 0.1836], ["N", 0.6667, 0.8333, 0.1836], ["N", 0.5, 0.0, 0.1836], ["N", 0.6667, 0.3333, 0.1836], ["N", 0.8333, 0.6667, 0.1836], ["N", 0.8333, 0.1667, 0.1836], ["Ga", 0.0, 0.5, 0.2262], ["Ga", 0.1667, 0.8333, 0.2262], ["Ga", 0.0, 0.0, 0.2262], ["Ga", 0.1667, 0.3333, 0.2262], ["Ga", 0.3333, 0.6667, 0.2262], ["Ga", 0.3333, 0.1667, 0.2262], ["Ga", 0.5, 0.5, 0.2262], ["Ga", 0.6667, 0.8333, 0.2262], ["Ga", 0.5, 0.0, 0.2262], ["Ga", 0.6667, 0.3333, 0.2262], ["Ga", 0.8333, 0.6667, 0.2262], ["Ga", 0.8333, 0.1667, 0.2262], ["N", 0.1667, 0.6667, 0.2401], ["N", 0.3333, 1.0, 0.2401], ["N", 0.1667, 0.1667, 0.2401], ["N", 0.3333, 0.5, 0.2401], ["N", 0.5, 0.8333, 0.2401], ["N", 0.5, 0.3333, 0.2401], ["N", 0.6667, 0.6667, 0.2401], ["N", 0.8333, 1.0, 0.2401], ["N", 0.6667, 0.1667, 0.2401], ["N", 0.8333, 0.5, 0.2401], ["N", 0.0, 0.8333, 0.2401], ["N", 1.0, 0.3333, 0.2401], ["H", 0.3333, 1.0, 0.2623], ["H", 0.1667, 0.1667, 0.2623], ["H", 0.3333, 0.5, 0.2623], ["H", 0.5, 0.8333, 0.2623], ["H", 0.6667, 0.6667, 0.2623], ["H", 0.6667, 0.1667, 0.2623], ["H", 0.8333, 0.5, 0.2623], ["H", 0.0, 0.8333, 0.2623], ["H", 1.0, 0.3333, 0.2623], ["O", 0.3993, 0.7719, 0.907], ["Si", 0.2111, 0.1477, 0.6732], ["Si", 0.9934, 0.7748, 0.808], ["Si", 0.0033, 0.4772, 0.8679], ["Si", 0.8073, 0.7056, 0.7137], ["O", 0.5102, 0.1278, 0.7008], ["O", 0.9952, 0.4944, 0.7454], ["O", 0.6103, 0.9216, 0.8376], ["O", 0.6612, 0.8257, 0.9587], ["O", 0.9834, 0.146, 0.9122], ["O", 0.1514, 0.399, 0.6471], ["Hf", 0.9595, 0.3326, 0.6757], ["O", 0.4754, 0.0019, 0.9596], ["O", 0.1603, 0.027, 0.8571], ["Si", 0.8485, 0.454, 0.7295], ["Hf", 0.5379, 0.9271, 0.8785], ["Hf", 0.3403, 0.3532, 0.8899], ["O", 0.8218, 0.3251, 0.7073], ["O", 0.1791, 0.8198, 0.6494], ["Si", 0.2107, 0.7322, 0.8392], ["O", 0.1377, 0.485, 0.6989], ["O", 0.8394, 0.3625, 0.8698], ["O", 0.7059, 0.8236, 0.6516], ["O", 0.2248, 0.1899, 0.9169], ["O", 0.0136, 0.8714, 0.7796], ["Hf", 0.8665, 0.0057, 0.6817], ["O", 0.8626, 0.5937, 0.7141], ["O", 0.8479, 0.5802, 0.9082], ["O", 0.7893, 0.8986, 0.791], ["O", 0.423, 0.6575, 0.7039], ["O", 0.3275, 0.4959, 0.9149], ["Si", 0.3577, 0.2753, 0.7885], ["O", 0.4263, 0.2459, 0.8684], ["Hf", 0.6821, 0.1076, 0.8139], ["O", 0.0762, 0.6402, 0.8611], ["O", 0.3039, 0.8088, 0.6978], ["O", 0.7663, 0.6177, 0.647], ["O", 0.4672, 0.0309, 0.9057], ["O", 0.0123, 0.1918, 0.6968], ["O", 0.7905, 0.7483, 0.7465], ["Hf", 0.0685, 0.0184, 0.8937], ["O", 0.8358, 0.6416, 0.9613], ["Si", 0.663, 0.6609, 0.6623], ["Hf", 0.3073, 0.8704, 0.9293], ["Hf", 0.6403, 0.3126, 0.8631], ["O", 0.0414, 0.3979, 0.8424], ["O", 0.1497, 0.3667, 0.7463], ["O", 0.6433, 0.8397, 0.9038], ["O", 0.2612, 0.6487, 0.7451], ["Si", 0.1807, 0.1885, 0.9514], ["O", 0.1737, 0.3291, 0.9605], ["O", 0.6572, 0.4868, 0.8445], ["O", 0.893, 0.8476, 0.6949], ["Si", 0.5887, 0.5677, 0.8611], ["O", 0.0695, 0.0668, 0.6518], ["O", 0.2699, 0.6351, 0.8271], ["O", 0.1808, 0.0744, 0.7039], ["Hf", 0.3154, 0.5073, 0.6752], ["O", 0.1672, 0.2895, 0.8665], ["O", 0.704, 0.3025, 0.8176], ["O", 0.9593, 0.0316, 0.7476], ["O", 0.8895, 0.6127, 0.7996], ["Hf", 0.6828, 0.4856, 0.9331], ["O", 0.5386, 0.5302, 0.9558], ["Hf", 0.3377, 0.0619, 0.8449], ["Si", 0.8863, 0.8888, 0.7661], ["O", 0.7767, 0.1211, 0.9571], ["O", 0.3341, 0.6934, 0.6498], ["O", 0.851, 0.148, 0.651], ["O", 0.2522, 0.3219, 0.8035], ["O", 0.2965, 0.215, 0.7569], ["O", 0.6667, 0.3266, 0.9607], ["O", 0.4192, 0.4938, 0.8536], ["Si", 0.4865, 0.1347, 0.6672], ["O", 0.5008, 0.5581, 0.6492], ["O", 0.3654, 0.1526, 0.8074], ["O", 0.731, 0.0998, 0.8991], ["O", 0.3138, 0.1849, 0.9647], ["O", 0.3398, 0.1372, 0.6543], ["O", 0.6094, 0.2558, 0.6491], ["Hf", 0.6308, 0.1567, 0.9335], ["O", 0.0102, 0.4676, 0.9623], ["O", 0.29, 0.3159, 0.6802], ["O", 0.159, 0.8335, 0.9624], ["O", 0.6317, 0.3104, 0.9079], ["Hf", 0.796, 0.8997, 0.8343], ["O", 0.5562, 0.1091, 0.8508], ["Si", 0.3096, 0.8181, 0.6634], ["O", 0.9319, 0.4474, 0.6475], ["Hf", 0.6314, 0.0862, 0.7293], ["O", 0.7293, 0.0175, 0.7055], ["O", 0.5694, 0.5262, 0.8967], ["O", 0.6556, 0.6297, 0.6966], ["Hf", 0.7054, 0.4485, 0.7934], ["O", 0.4902, 0.8934, 0.7378], ["Hf", 0.2366, 0.4386, 0.8322], ["Si", 0.3771, 0.7544, 0.7221], ["O", 0.0297, 0.0525, 0.9615], ["O", 0.6767, 0.1135, 0.7714], ["O", 0.0502, 0.4214, 0.8966], ["Hf", 0.9373, 0.2085, 0.8731], ["O", 0.8554, 0.1361, 0.8312], ["O", 0.1517, 0.8034, 0.8162], ["O", 0.7256, 0.3941, 0.7535], ["O", 0.3401, 0.6639, 0.9588], ["Hf", 0.9922, 0.7393, 0.9303], ["Hf", 0.5005, 0.6801, 0.9303], ["Hf", 0.8061, 0.9809, 0.9284], ["O", 0.6583, 0.7253, 0.8536], ["Hf", 0.1345, 0.1842, 0.7333], ["O", 0.453, 0.9764, 0.6523], ["Hf", 0.1556, 0.5091, 0.9343], ["Si", 0.1358, 0.496, 0.7354], ["O", 0.334, 0.8696, 0.8558], ["O", 0.5131, 0.4119, 0.7886], ["O", 0.164, 0.9101, 0.9094], ["O", 0.9089, 0.0105, 0.8688], ["O", 0.1375, 0.6716, 0.9217], ["O", 0.9233, 0.8189, 0.8331], ["O", 0.9095, 0.8673, 0.9185]]}, "definitions": "The barrier for holes is the channel's valence edge less the insulator's, and that for electrons is the insulator's conduction edge less the channel's. By our own rule, the glass's valence edge passes over one filled level for every 20 anions, which in oxides usually puts it 0.2 to 0.7 eV under the highest, and with nitrogen can put it further. Its conduction edge passes over up to as many empty levels that are spread over fewer than ten atoms.", "run_times": ["r²SCAN and HSE06 on the channel's crystal (4 atoms): 11 s on 16 vCPUs (Intel Xeon).", "melt, quench and vibrations of the glass with PET-MAD, 6 runs (105 atoms): 1,187 to 1,259 s each on 4 vCPUs (Intel Xeon).", "r²SCAN relaxation of the glass in the DFT code, 6 runs (105 atoms): 178 to 429 s each on 16 vCPUs (AMD EPYC, Intel Xeon).", "levels of the glass in the DFT code, once with HSE06 and twice with dielectric-dependent PBE0, 6 runs (105 atoms): 356 to 573 s each on 16 vCPUs (AMD EPYC, Intel Xeon).", "melt and quench of the insulator on the channel with PET-MAD, 10 runs (288 atoms): 1,500 to 2,247 s each on 16 vCPUs (AMD EPYC).", "r²SCAN relaxation of the stack in the DFT code, 10 runs (378 atoms): 423 to 1,807 s each on 16 vCPUs (AMD EPYC, Intel Xeon)."]}